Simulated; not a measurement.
{"material": "amorphous Sb₃₉Ge₂₃Te₂₃Se₁₅", "family": "selector and phase-change alloys", "design": {"base": "Sb", "second": "Te", "second_percent": 23, "third": "Ge", "third_percent": 23, "fourth": "Se", "fourth_percent": 15}, "nominal_atomic_percent": {"Ge": 23.0, "Sb": 39.0, "Se": 15.0, "Te": 23.0}, "method": "One cell of this glass, which learned potentials quenched from the melt and DFT then relaxed. One cell's values scatter about the glass's. The melts were cooled under a load, which was chosen to bring six trial glasses near their measured densities. So fast a quench leaves more disorder than a real glass has, and the composition may really crystallise or unmix. VASP then calculated the cells in r²SCAN+rVV10 at one k-point, without spin. A cell counts as relaxed if no force is over 0.15 eV/Å. A learned potential proposes how the ions follow a strain or a field, and directions in which it slides are pinned. That can leave one cell's modulus a fifth too high. The moduli are Voigt's averages, an upper bound. Neighbours are counted within 0.4 Å of the sum of their covalent radii but not across four-membered rings, and their means are over the atoms. The mean bond length averages each kind of bond's median. The formation energy is from the elements' crystals and molecules, whose runs had their own cutoff and k-meshes, with no correction. The electrons' responses are plain r²SCAN's. The spectrum is of independent electrons on a finer mesh, with the empty bands raised by HSE06's shift. Tauc's line is fitted where α is 100,000 to 400,000 per cm. The index is at 1550 nm, from that spectrum alone. The index leaves out the defects' absorption, below the Tauc gap or under 0.25 eV in r²SCAN. A nearly gapless cell's index can be a fifth from the others'.", "check_against_measurements": {"summary": "Against measurements on chalcogenide films and glasses, this method's mean error, and its root-mean-square error in a change, were: density 3% low and 4% (32 cases, and 1 with no value); Young's modulus 14% low and 20% (32 cases); index 7% high and 11% (18 cases); dielectric constant κ 4% high and 24% (8 cases, and 2 with no value); Tauc gap 22% low and 29% (27 cases). Over amorphous materials of all sorts, they were 1% high and 2% for 50 bond lengths, and 1% high and 13% for 53 coordination numbers. Between like materials the Tauc gap did no better than predicting no change. There were too few cases to judge dielectric constant κ. No formation energy or thermal conductivity was compared.", "properties": {"density": {"bar": "met", "least_change_taken_as_resolved": "10%"}, "Young's modulus": {"bar": "missed, with an error in a change of 20%, against a bar of 13% and 44% for predicting no change", "least_change_taken_as_resolved": "22%"}, "refractive index": {"bar": "missed, with an error in a change of 11%, against a bar of 3.5% and 22% for predicting no change", "least_change_taken_as_resolved": "13%"}, "mean bond length": {"bar": "missed, with an error in a change of 2.7% among films, against a bar of 2% and 22% for predicting no change", "least_change_taken_as_resolved": "4%"}, "mean coordination number": {"bar": "missed, with an error in a change of 13% (15% among films), against a bar of 10% and 69% for predicting no change", "least_change_taken_as_resolved": "17%"}}, "failed": {"Tauc gap, between like materials": "an error in a change of 29%, against a bar of 9% and 24% for predicting no change"}}, "atoms_in_the_cell": {"Ge": 23, "Sb": 38, "Se": 15, "Te": 23}, "density_g_per_cm3": 5.517, "youngs_modulus_gpa": 26.263, "mean_coordination": 2.949, "mean_bond_length_angstrom": 2.71, "formation_energy_ev_per_atom": 0.019, "refractive_index": 4.582, "tauc_gap_ev": 0.685, "bulk_modulus_gpa": 19.148, "shear_modulus_gpa": 10.329, "hse06_gap_between_levels_at_gamma_ev": 0.912, "failures": ["It gave no response to a field. The electrons didn't reach self-consistency."], "structure_from_the_learned_potential": {"cubic_cell_side_angstrom": 14.474, "positions_angstrom": {"Ge": [[9.212, 1.898, 8.509], [8.289, 2.993, 1.208], [3.946, 9.649, 11.98], [12.396, 13.534, 0.73], [2.315, 5.383, 3.736], [5.134, 3.281, 14.21], [1.864, 7.487, 4.925], [11.916, 1.117, 5.653], [10.701, 13.607, 4.622], [10.264, 7.807, 4.871], [4.917, 3.213, 2.234], [5.235, 6.992, 1.36], [9.733, 10.17, 4.523], [10.046, 4.366, 5.938], [10.985, 6.338, 0.848], [6.672, 1.159, 11.512], [11.465, 1.067, 8.094], [6.729, 5.261, 8.695], [10.716, 8.4, 12.51], [12.826, 13.403, 11.572], [7.045, 1.732, 13.903], [13.229, 1.151, 14.108], [13.852, 4.716, 0.804]], "Sb": [[13.592, 12.13, 9.289], [14.331, 8.675, 14.055], [14.036, 7.293, 6.26], [10.639, 7.952, 7.541], [1.226, 9.868, 3.905], [9.021, 4.216, 9.722], [8.502, 10.957, 2.235], [6.708, 6.827, 11.504], [2.119, 3.545, 5.671], [4.196, 7.701, 6.17], [0.963, 11.372, 13.769], [0.651, 8.197, 8.745], [2.847, 1.651, 3.031], [8.28, 6.051, 4.706], [5.356, 10.679, 4.805], [4.472, 5.112, 12.321], [7.685, 10.64, 12.874], [3.759, 5.111, 7.475], [3.17, 9.433, 8.235], [5.559, 3.282, 10.404], [8.317, 4.771, 12.782], [11.225, 5.2, 8.208], [12.034, 11.324, 5.156], [2.782, 13.218, 5.884], [5.668, 0.767, 7.664], [0.684, 14.444, 8.308], [11.305, 2.56, 12.977], [3.235, 11.86, 3.201], [4.675, 13.934, 12.085], [13.208, 5.654, 11.092], [13.155, 8.634, 11.421], [6.7, 12.903, 3.459], [2.697, 8.096, 1.265], [3.077, 14.229, 0.85], [7.796, 14.33, 9.471], [13.133, 10.299, 2.63], [8.269, 13.498, 5.823], [14.182, 4.492, 7.015]], "Se": [[10.59, 5.972, 12.391], [6.306, 8.465, 13.53], [9.15, 9.49, 11.06], [5.999, 11.585, 11.156], [4.424, 8.057, 10.099], [7.012, 2.345, 3.111], [0.05, 4.368, 12.918], [10.368, 8.743, 0.353], [14.301, 2.272, 1.397], [4.44, 0.603, 4.771], [6.003, 4.034, 6.702], [8.773, 2.321, 6.174], [4.764, 5.376, 3.427], [1.842, 5.176, 1.414], [0.222, 0.133, 12.544]], "Te": [[1.813, 11.25, 11.041], [6.552, 8.699, 3.047], [3.517, 1.689, 9.325], [8.176, 5.67, 1.154], [10.047, 13.604, 2.017], [10.843, 2.725, 1.364], [4.827, 12.522, 7.699], [14.379, 13.019, 2.315], [14.369, 0.252, 5.607], [1.179, 5.49, 9.546], [3.689, 10.7, 0.393], [13.421, 1.898, 9.529], [3.055, 1.914, 13.403], [8.281, 10.782, 6.601], [10.438, 0.149, 11.835], [5.93, 13.856, 0.249], [0.813, 10.815, 6.565], [2.2, 7.514, 13.011], [12.218, 11.585, 13.432], [11.08, 12.967, 8.193], [12.203, 3.54, 4.59], [7.804, 7.448, 7.175], [12.237, 7.221, 3.299]]}}, "structure_relaxed_by_dft": {"cubic_cell_side_angstrom": 14.636, "positions_angstrom": {"Ge": [[9.175, 1.954, 8.611], [8.225, 3.352, 1.114], [3.989, 9.704, 12.136], [12.506, 13.71, 0.769], [2.335, 5.461, 3.684], [5.336, 3.12, 14.291], [1.815, 7.572, 4.911], [12.02, 1.022, 5.738], [10.915, 13.641, 4.585], [10.414, 7.762, 4.876], [5.014, 3.28, 2.164], [5.385, 7.048, 1.309], [9.844, 10.124, 4.496], [10.087, 4.285, 5.977], [11.374, 6.669, 0.866], [6.7, 1.166, 11.683], [11.407, 1.051, 8.156], [6.745, 5.296, 8.773], [10.953, 8.741, 12.66], [12.836, 13.634, 11.756], [7.226, 1.428, 14.165], [13.299, 1.155, 14.299], [14.048, 4.661, 0.897]], "Sb": [[13.587, 12.355, 9.513], [14.544, 8.797, 14.117], [14.224, 7.268, 6.36], [10.865, 7.876, 7.553], [1.4, 10.027, 3.942], [9.086, 4.267, 9.87], [8.532, 10.766, 2.227], [6.922, 6.842, 11.836], [2.198, 3.644, 5.651], [4.186, 7.729, 6.135], [1.064, 11.501, 13.899], [0.732, 8.133, 8.839], [2.975, 1.738, 3.032], [8.355, 6.041, 4.807], [5.428, 10.971, 4.873], [4.673, 5.106, 12.585], [7.684, 10.909, 13.058], [3.852, 5.185, 7.478], [3.319, 9.295, 8.41], [5.598, 3.306, 10.528], [8.642, 5.083, 13.382], [11.279, 5.097, 8.227], [12.14, 11.297, 5.172], [2.542, 13.207, 6.275], [5.621, 0.697, 7.627], [0.514, 0.075, 8.663], [11.411, 2.662, 13.174], [3.283, 12.524, 3.574], [4.641, 14.072, 12.061], [13.307, 5.731, 11.226], [13.387, 8.756, 11.465], [6.96, 12.899, 3.365], [2.859, 8.213, 1.238], [2.802, 14.636, 0.699], [7.722, 14.559, 9.546], [13.426, 10.455, 2.704], [8.473, 13.552, 5.741], [14.427, 4.447, 7.122]], "Se": [[10.671, 6.372, 12.336], [6.414, 8.623, 13.687], [9.354, 9.942, 11.317], [6.046, 11.736, 11.255], [4.484, 7.933, 10.279], [7.088, 2.524, 3.116], [14.588, 4.445, 13.096], [10.829, 9.074, 0.372], [14.574, 2.178, 1.349], [4.524, 0.244, 4.471], [6.067, 4.063, 6.703], [8.759, 2.31, 6.245], [4.794, 5.462, 3.363], [1.9, 5.077, 1.38], [0.09, 0.195, 12.632]], "Te": [[1.823, 11.316, 11.188], [6.491, 8.815, 3.164], [3.549, 1.762, 9.33], [8.684, 6.234, 1.386], [10.184, 13.658, 2.021], [10.81, 2.783, 1.299], [4.896, 12.571, 7.81], [14.403, 13.2, 2.448], [14.555, 0.384, 5.907], [1.194, 5.442, 9.671], [3.692, 10.815, 0.456], [13.322, 1.982, 9.633], [3.11, 1.985, 13.353], [8.412, 10.878, 6.579], [10.461, 0.203, 11.979], [5.572, 13.866, 0.162], [0.873, 10.877, 6.62], [2.257, 7.578, 13.161], [12.361, 11.81, 13.592], [11.106, 13.089, 8.367], [12.253, 3.438, 4.64], [7.972, 7.502, 7.259], [12.475, 7.211, 3.366]]}}, "run_times": ["melt and quench on a learned NEP in LAMMPS, and an anneal on PET-MAD-S 1.6, 6 runs (99 to 101 atoms): 763 to 1,038 s each on 4 vCPUs (AMD EPYC, Intel Xeon).", "r²SCAN+rVV10 relaxation in VASP, 6 runs (99 to 101 atoms): 697 to 1,914 s each on 16 vCPUs (AMD EPYC, Intel Xeon).", "r²SCAN response to a field in VASP, with no result, 3 runs: 98 to 18,355 s each on 16 vCPUs (AMD EPYC).", "r²SCAN+rVV10 elastic constants in VASP, 6 runs (99 to 101 atoms): 852 to 1,555 s each on 16 vCPUs (AMD EPYC, Intel Xeon).", "HSE06 levels in VASP, 4 runs (99 to 101 atoms): 207 to 248 s each on 16 vCPUs (AMD EPYC, Intel Xeon).", "r²SCAN optical spectrum in VASP, 4 runs (99 to 101 atoms): 506 to 636 s each on 16 vCPUs (AMD EPYC, Intel Xeon).", "r²SCAN response to a field in VASP (99 atoms): 5,581 s on 16 vCPUs (AMD EPYC)."]}